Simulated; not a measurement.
{"formula": "SrMg30CoO32", "space_group": "P4/mmm", "property": "band gap", "method": {"name": "HSE06, without phonons or spin–orbit coupling", "program": "dft", "known_error": "In our tests on 44 magnetic insulators of 3d metals, HSE06 missed the measured gap, mostly an edge of absorption, by 0.7 eV on average, and was usually too wide."}, "notes": ["Whether the gap is direct is left open, since the calculated cell is nearly 32 copies of a smaller one, whose bands it folds together.", "Excitations within a partly filled d shell can absorb light far below this gap.", "The remaining notes are on the crystal's structure and ground state.", "r²SCAN+U can choose the wrong magnetic order, or give one to a crystal that really has none."], "caution": "The crystal's structure or ground state is in some doubt; see the notes after the results.", "values": {"band_gap_eV": 4.47, "gap_type": null, "least_direct_gap_eV": null, "sizes_of_the_largest_moments_within_atomic_spheres_μB": {"Co": 2.54}}, "structure": {"cell": {"a": 8.504, "c": 8.489}, "sites": [["Sr", "1a", 0, 0, 0], ["Mg", "1c", 0.5, 0.5, 0], ["Mg", "1d", 0.5, 0.5, 0.5], ["Mg", "2e", 0, 0.5, 0.5], ["Mg", "2f", 0, 0.5, 0], ["Mg", "4j", 0.2551, 0.2551, 0], ["Mg", "4k", 0.2501, 0.2501, 0.5], ["Mg", "8s", 0.2558, 0, 0.2552], ["Mg", "8t", 0.2506, 0.5, 0.2508], ["Co", "1b", 0, 0, 0.5], ["O", "2g", 0, 0, 0.2692], ["O", "2h", 0.5, 0.5, 0.2508], ["O", "4i", 0, 0.5, 0.2532], ["O", "4l", 0.2704, 0, 0], ["O", "4m", 0.2577, 0, 0.5], ["O", "4n", 0.2538, 0.5, 0], ["O", "4o", 0.2514, 0.5, 0.5], ["O", "8r", 0.2495, 0.2495, 0.2499]], "relaxed_in": "r²SCAN+U (U = 2.3 eV on Co)", "starting_structure": "a calculated one from the Materials Project"}, "ground_state": {"method": "r²SCAN+U", "program": "dft", "energy_above_hull_meV_per_atom": 43, "band_gap_eV": 3.12, "magnetic_order": "ferromagnetic", "kind_of_order_is_decided_in_this_method": false}, "notes_on_the_results": {"notes": ["The remaining notes are on the crystal's structure and ground state.", "The magnetic order is undecided, since the lowest states are too close to rank with confidence. The spins lie 8.5 Å or more apart and hardly couple, so they would be paramagnetic at all but the lowest temperatures.", "The gap depends on the order: in r²SCAN+U and on the same k-points, another state, with opposed spins and no net moment, has a gap that is 0.23 eV wider."]}, "run_times": {"this_property": ["HSE06 single point with band energies (64 atoms, 12 k-points, bands at 5 k-points, spin-polarised): 4.2 min on 32 vCPUs (Intel Xeon)."]}}